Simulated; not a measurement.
{"formula": "NiRhCu4", "space_group": "P4/mmm", "property": "Bader charges", "method": {"name": "r²SCAN, with Bader's analysis of the density", "program": "our DFT code", "known_error": "In our tests on over 100 crystals, our DFT code's and VASP's mean charges of an element differed by 0.01 e in the median, and by about 0.3 e at most, in perchlorates, where our DFT code's match a calculation with all the electrons."}, "notes": ["Sites are numbered by element in the order of the structure's list, and are given only where an element's atoms differ by 0.05 e or more.", "A Bader charge is not an oxidation state: in a salt it's usually smaller, and in an alloy it also counts how the atoms share the space.", "Our own script averages the atoms' charges, and gives any maximum of the density on a bond between two like atoms of a non-metal or metalloid to those atoms.", "Electrons between the atoms, as in an electride, count as an atom's unless the density has a maximum there.", "The remaining notes are on the crystal's structure and ground state.", "r²SCAN can give a metal moments that are too large, or that the real one lacks, and can choose the wrong order."], "caution": "The crystal's structure or ground state is in some doubt; see the notes after the results.", "structure": {"cell": {"a": 2.58, "c": 10.585}, "sites": [["Ni", "1a", 0, 0, 0], ["Rh", "1d", 0.5, 0.5, 0.5], ["Cu", "2g", 0, 0, 0.3206], ["Cu", "2h", 0.5, 0.5, 0.1568]], "relaxed_in": "r²SCAN", "starting_structure": "a calculated one from the Alexandria database"}, "values": {"mean_charges_e": {"Ni": -0.05, "Rh": -0.2, "Cu": 0.06}, "charges_of_unlike_sites_e": {"Cu1": 0.1, "Cu2": 0.02}, "mean_basin_volumes_Å3": {"Ni": 11.3, "Rh": 14.7, "Cu": 11.1}}, "ground_state": {"method": "r²SCAN", "program": "our DFT code", "energy_above_hull_meV_per_atom": 58, "magnetic_order": "ferromagnetic", "kind_of_order_is_decided_in_this_method": false}, "notes_on_the_results": {"notes": ["The remaining notes are on the crystal's structure and ground state.", "The magnetic order is undecided, since the lowest states are too close to rank with confidence.", "The ground state leaves out spin–orbit coupling, which is strong on Rh, and can change or remove the moments, and with them the order and any gap."]}, "run_times": {"this_property": ["Our DFT code, r²SCAN single point with Bader charges (6 atoms, 1,568 k-points, spin-polarised): 2.1 min on 4 vCPUs (AMD EPYC)."]}}